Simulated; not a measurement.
{"formula": "AgAuSn2Se4", "space_group": "Fmm2", "property": "orbital make-up of the electronic states", "method": {"name": "r²SCAN+rVV10, with Löwdin's projections of the states", "program": "our DFT code", "known_error": "In our tests on 61 crystals, our DFT code and VASP agreed within 0.05 eV on a centre and 1 point on a share nine times in ten, but another choice of orbitals often changes a share by 10 to 60% of itself, and typically moves a centre by 0.1 eV, or by 0.3 for an early metal's d and 0.7 for a metal's p."}, "notes": ["Our DFT code projects the states on free atoms' orbitals, made orthogonal by Löwdin's method, and our own script averages over energy, so counts and shares are approximate.", "A shell's centre is the mean energy of the middle 80% of its filled states, over all its element's atoms, and its marks are the means around their 10% and 90% points. Its count includes its share of the bonds, so a formally empty shell has one too.", "Energies are from the Fermi level, and states are counted down to −12 eV, or −17 for Sn 5s, Sn 5p and Se 4p. A shell may have gaps between its marks, so its centre is a mean and needn't be a level. Weight in a distant band can pull a mark far out, and the centre too.", "Densities of states are of both spins, and are converged to about 5%, except beside narrow peaks and in dips. Those at the Fermi level are averaged over about 0.1 eV, so beside a steep edge they take in its tail.", "The rest of the states lies in shells that aren't named, such as most elements' outer s, or in no orbital, as between the atoms. Most metals' empty p shells aren't projected on, so their neighbours' counts and shares take in part of that weight.", "These states are calculated without spin–orbit coupling, which would split Au 5d, Se 4p and Sn 5p."], "values": {"filled_shells": {"Ag 4d": {"electrons_per_atom": 9.9, "centre_eV": -3.9, "lower_mark_eV": -4.9, "upper_mark_eV": -2.3}, "Au 5d": {"electrons_per_atom": 9.7, "centre_eV": -3.47, "lower_mark_eV": -5.0, "upper_mark_eV": -1.5}, "Sn 5s": {"electrons_per_atom": 1.6, "centre_eV": -7.12, "lower_mark_eV": -11.9, "upper_mark_eV": -1.5}, "Sn 5p": {"electrons_per_atom": 2.0, "centre_eV": null, "lower_mark_eV": null, "upper_mark_eV": -1.2}, "Se 4p": {"electrons_per_atom": 4.5, "centre_eV": -3.52, "lower_mark_eV": -6.4, "upper_mark_eV": -1.0}}, "states_at_the_fermi_level_per_eV_per_atom": 0.15, "mean_states_per_eV_per_atom_in_ranges_from_the_fermi_level": {"−1.5 to 0 eV": 0.48, "−0.3 to 0 eV": 0.2, "0 to 0.3 eV": 0.13, "0 to 1.5 eV": 0.19}, "shares_at_the_fermi_level_percent": {"Se 4p": 48, "Sn 5p": 19, "Sn 5s": 18, "Au 5d": 7, "Ag 4d": 2, "the rest": 7}, "states_at_the_fermi_level_per_eV_per_atom_of_its_element": {"Ag 4d": 0.02, "Au 5d": 0.08, "Sn 5s": 0.11, "Sn 5p": 0.12, "Se 4p": 0.15}}, "structure": {"cell": {"a": 8.162, "b": 9.914, "c": 10.677}, "sites": [["Ag", "4a", 0, 0, 0], ["Au", "4a", 0, 0, 0.4528], ["Sn", "8b", 0.25, 0.25, 0.2281], ["Se", "8c", 0, 0.2463, 0.3927], ["Se", "8d", 0.2369, 0, 0.6414]], "relaxed_in": "r²SCAN+rVV10", "starting_structure": "a calculated one from the Alexandria database"}, "ground_state": {"method": "r²SCAN+rVV10", "program": "our DFT code", "energy_above_hull_meV_per_atom": 172, "magnetic_order": "none"}, "notes_on_the_results": {"notes": ["Part of Sn 5p lies far down, among the s bands, which pull its lower mark down to −13.7 eV, and can pull its centre too, which comes out at −5.02 eV, so neither is given as a value.", "Within 1.5 eV of the Fermi level the density of states, per eV and atom and averaged over about 0.1 eV, is highest (0.82) at the lower end of that range. Within 1.5 eV of the Fermi level it is lowest (0.12) at +0.15 eV."]}, "run_times": {"this_property": ["Our DFT code, r²SCAN+rVV10 single point with density of states (8 atoms, 7×7×7 k-mesh, 12×12×12 k-mesh for the density of states): 46 s on 16 vCPUs (AMD EPYC)."]}}